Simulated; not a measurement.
{"formula": "GaAlSb2", "space_group": "P-4m2", "property": "point defect", "of": {"defect": "interstitial H"}, "method": {"name": "DD-RSH-CAM supercell at one k-point, with the atoms relaxed from where r²SCAN+rVV10 left them after a search in PBEsol, and corrected for its size, with r²SCAN+rVV10's changes of energy in a larger supercell of 96 atoms", "program": "Our DFT code for the hybrid's energies, with VASP 6.6.1 for the search and the defect's orbitals, our DFT code for the band gap and the permittivities, and pydefect 0.10.1 for the correction", "known_error": "Hydrogen's levels were 0.13 eV from measured ones on average in eight semiconductors; those tests had no larger supercell and no relaxation in the hybrid. Those checks against measurement, and any on this hybrid's levels in the notes, took its energies from VASP, and weren't repeated with our DFT code's, which are used here."}, "notes": ["Charges from +1 to −1 were calculated, in a supercell of 48 atoms whose images lie 11.5 Å apart. There, at one mean-value k-point, away from Γ, VASP relaxed 14 defect structures with PBEsol, and then, with r²SCAN+rVV10, the best at each charge that the defect held. A relaxation stops, often at its first step in the second functional, once it is predicted to gain under 4 meV more in the first or 8 meV in the second, and that gain is counted. One that runs out of steps may have up to 50 meV left. The size correction (after Kumagai and Oba) uses a static permittivity of 13.6.", "Only its likeliest places were calculated, so a lower one may have been missed. Only the nearest neighbours are listed, so longer bonds may be left out.", "The remaining notes are on the crystal's structure and ground state.", "Without spin–orbit coupling, a narrow gap in r²SCAN+rVV10 of a compound of Sb, Te, Hg or Tl can be too wide as well as too narrow.", "With spin–orbit coupling a gap in r²SCAN+rVV10 is usually too narrow, so it needn't be nearer the real one than the gap without."], "caution": "Some of these results are doubtful; see the notes after them.", "values": {"host_band_gap_eV": 1.17, "stable_charges": [1, -1], "transition_levels": [{"charges": "+1/-1", "above_valence_band_eV": 0.49, "below_conduction_band_eV": 0.68}]}, "structure": {"cell": {"a": 4.338, "c": 6.129}, "sites": [["Ga", "1a", 0, 0, 0], ["Al", "1c", 0.5, 0.5, 0.5], ["Sb", "2g", 0, 0.5, 0.2487]], "relaxed_in": "r²SCAN+rVV10", "starting_structure": "an ordered model of a disordered alloy, made by putting other elements into a structure from the Materials Project or the Crystallography Open Database and relaxing it with the learned potential PET-OMat"}, "ground_state": {"method": "r²SCAN+rVV10", "program": "our DFT code", "energy_above_hull_meV_per_atom": 4, "magnetic_order": "none"}, "notes_on_the_results": {"notes": ["VASP then relaxed the perfect cell and three of the defect's structures in DD-RSH-CAM, on the same lattice but without dispersion forces. The perfect cell's atoms moved by up to 0.01 Å, which gained 0.02 eV, and the defect's structures were given the same moves beforehand. The valence-band top is the perfect cell's highest level, moved by r²SCAN's step from its k-point to the true top, and the gap of 1.2 eV is DD-RSH-CAM's by our DFT code. These values leave out spin–orbit coupling, which narrows the ground state's gap by 0.21 eV. DD-RSH-CAM's share of exact exchange falls from 100% at short range to 8% at long range, which is the inverse of the crystal's electronic permittivity, and is half way between at 0.4 Å. Our DFT code then relaxed each of VASP's DD-RSH-CAM supercells further, with its own PAW files, starting from VASP's spins, and sought no other spin. The hybrid's structures, energies and forces, the potentials for its size corrections and the perfect cell's moves, gain and levels are all our DFT code's. VASP's runs give only the shapes and heights of the defect's orbitals, which decide whether a state counts, and the atoms' shares of the spin.", "With r²SCAN+rVV10, VASP also relaxed the states that are stable or nearly so in a larger supercell, of 96 atoms whose images lie 15.0 Å apart, and corrected them likewise. That changed their energies by +0.01 eV at +1, 0.00 eV at 0 and −0.05 eV at −1. DD-RSH-CAM wasn't run in that cell, and its energies at those charges are given the same changes.", "As the Fermi level rises through the gap, the defect's charge goes from +1 to −1. (+1/−1) lies 0.49 eV above the valence-band top and 0.68 eV below the conduction-band bottom. It takes more than one electron at once (negative U), and there the charge 0 lies 0.42 eV higher.", "Counting from the valence-band top, the study from r²SCAN+rVV10's energies, in HSE06's gap of 1.1 eV, has (+1/−1) at 0.42 eV. That puts (+1/−1) 0.68 eV below HSE06's conduction-band bottom.", "At a charge of +1, it has 1 Sb at 1.74 Å and 1 Ga at 1.82 Å. At a charge of −1, it has 2 Al at 1.82 to 1.86 Å.", "The following capture's numbers are only for information, and aren't settled, since one of its two states isn't counted as stable. At a charge of 0 the defect can capture a hole from the valence-band top, which frees 0.91 eV. The atoms then move, and give 0.28 eV to phonons, so the emission peaks at 0.64 eV. Of that relaxation, 0.02 eV is the correction for the cell's size, mostly for the ions' polarisation beyond it. The motion and its forces are only those within the cell. By the forces that set off that motion, the phonons' mean energy is 131 meV, and so the Huang–Rhys factor is 2.1. That makes the band 0.45 eV wide at half its height in the cold, and 0.45 eV at 300 K. The two states' parabolas cross 0.37 eV up, which is the classical barrier to capture without light. Any error in DD-RSH-CAM's gap passes into these energies. This capture is at the level (+1/0), 0.91 eV above the valence-band top and 0.25 eV below the conduction-band bottom. That isn't among the levels above, since the state at a charge of 0 misses being stable by 0.42 eV where it comes nearest. In that state, with one unpaired electron and 69% of the atoms' spin on one Sb and one Ga, it has 1 Ga at 1.66 Å and 1 Sb at 1.94 Å.", "Another form of this crystal is 1 meV per atom lower, so this one may be unstable to a distortion that this supercell can't hold."]}, "run_times": {"this_property": ["Our DFT code, r²SCAN DFPT permittivity and Born charges with their ground state (4 atoms, 245 k-points, 1,568-point k-mesh for the density and further k-points of its own for the field's response): 80 s on 4 vCPUs (AMD EPYC).", "Our DFT code, RPA@r²SCAN dielectric matrix at one q-point with its ground state (4 atoms, 4 k-points, 1,035 empty bands, 150 eV screening cutoff): 10 s on 16 vCPUs (AMD EPYC).", "Our DFT code, DD-RSH-CAM single point (4 atoms, 108 k-points): 14 s on 16 vCPUs (AMD EPYC).", "Our DFT code, DD-RSH-CAM's screened stand-in single point with band energies (4 atoms, 108 k-points, bands at 2 k-points): 18 s on 16 vCPUs (Intel Xeon).", "Our DFT code, r²SCAN single point, 2 runs (4 atoms): 5 s (72 k-points) and 13 s (360 k-points) on 4 vCPUs.", "Our DFT code, r²SCAN single point with band energies, 5 runs (4 atoms, 245 k-points): from 7 s (bands at 7 k-points) to 17 s (bands at 100 k-points) on 4 vCPUs, summing to 53 s.", "Our DFT code, HSE06 single point with band energies (4 atoms, 108 k-points, bands at 2 k-points): 31 s on 16 vCPUs (Intel Xeon).", "Our DFT code, r²SCAN DFPT Γ-point phonons, permittivity and Born charges with their ground state (4 atoms, 245 k-points, 1,568-point k-mesh for the density and further k-points of its own for the field's response): 66 s on 16 vCPUs (Intel Xeon).", "pydefect, finite-size charge corrections, 22 runs: 2 to 4 s each on 4 vCPUs, summing to 53 s.", "Our DFT code, DD-RSH-CAM single point of a supercell, 2 runs (1 k-point): 2.8 min (49 atoms) and 3.2 min (48 atoms) on 4 vCPUs (Intel Xeon).", "Our DFT code, DD-RSH-CAM further relaxation of a supercell's atoms, 4 runs (1 k-point): from 8.2 min (49 atoms, 3 steps) to 20 min (49 atoms, spin-polarised, 3 steps) on 4 vCPUs (Intel Xeon), summing to 54 min.", "Its runs, timed or not, include those on the perfect crystal, and the semilocal search for the defect's structures."]}}